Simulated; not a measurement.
{"formula": "Na2TlCdF8", "space_group": "Pmmm", "property": "electric field gradients and quadrupole couplings", "method": {"name": "r²SCAN", "program": "dft", "known_error": "In our tests on 74 crystals, none a known magnet or with a U, 83 quadrupole couplings lay typically 10% from the measured ones, but small ones can be far off, and in four salts with nearly degenerate d orbitals Fe's Mössbauer splittings were mostly 1.6 to 3 times too large."}, "notes": ["The gradients are for atoms at rest. Vzz is the tensor's principal value of largest size. A coupling is the size of eQVzz/h, for the isotope's tabulated quadrupole moment Q (Stone, IAEA, INDC(NDS)-0833, 2021). A site's number counts its element's sites in the structure's order.", "Spin–orbit coupling is left out, which can move the gradients at and beside Tl. In our tests it moved some heavy elements' by next to nothing, and Bi's in Bi₂Se₃ by over half.", "We haven't compared a gradient at Tl with measurement, so the known error doesn't cover it.", "The gradients are those of the magnetic state, whose order, uneven filling of the orbitals or slight distortion can give a site a gradient or an asymmetry that the structure's symmetry forbids. Where it makes a site's atoms differ, the largest is given. An NQR line leaves out the hyperfine field of that order, which would split it.", "The remaining notes are on the crystal's structure and ground state.", "Without a U, r²SCAN can turn an insulating oxide or halide with moments into a metal.", "r²SCAN can give a metal moments that are too large, or that the real one lacks, and can choose the wrong order."], "caution": "Some of these results are doubtful; see the notes after them.", "structure": {"cell": {"a": 3.756, "b": 5.473, "c": 7.498}, "sites": [["Na", "2q", 0, 0, 0.2507], ["Tl", "1f", 0.5, 0.5, 0], ["Cd", "1h", 0.5, 0.5, 0.5], ["F", "2m", 0, 0.2637, 0], ["F", "2n", 0, 0.2657, 0.5], ["F", "4v", 0.5, 0.2626, 0.2458]], "relaxed_in": "r²SCAN", "starting_structure": "a calculated one from the Alexandria database"}, "values": {"sites": {"Na": {"Vzz_1e21_V_per_m2": -0.3, "asymmetry": 0.45, "Vzz_axis": "along b", "isotope": "23Na", "quadrupole_coupling_size_MHz": 0.744, "highest_NQR_line_MHz": 0.384}, "Tl": {"Vzz_1e21_V_per_m2": -3.11, "asymmetry": 0.16}, "Cd": {"Vzz_1e21_V_per_m2": -2.71, "asymmetry": 0.77}, "F1": {"Vzz_1e21_V_per_m2": 7.34, "asymmetry": 0.79}, "F2": {"Vzz_1e21_V_per_m2": 14.0, "asymmetry": 0.35}, "F3": {"Vzz_1e21_V_per_m2": 8.78, "asymmetry": 0.54}}}, "ground_state": {"method": "r²SCAN", "program": "dft", "energy_above_hull_meV_per_atom": 50, "magnetic_order": "ferromagnetic", "kind_of_order_is_decided_in_this_method": false}, "notes_on_the_results": {"notes": ["At Tl, Cd, F1, F2 and F3, a coarser mesh of k-points may change the gradient by up to a quarter, or by 0.04 × 10²¹ V/m² where it is small.", "The remaining notes are on the crystal's structure and ground state.", "The magnetic order is undecided, since the lowest states are too close to rank with confidence.", "The ground state's Fermi level lies about 0.2 eV below a gap of about 3.3 eV, with 1 hole between them for every 12 atoms."]}, "run_times": {"this_property": ["r²SCAN single point with electric field gradients, 2 runs (12 atoms, spin-polarised): 38 s (560 k-points) and 72 s (1,152 k-points) on 16 vCPUs (Intel Xeon)."]}}